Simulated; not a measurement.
{"formula": "K2ScP2S7", "space_group": "P-1", "property": "band gap under pressure", "method": {"name": "r²SCAN+rVV10, from cells of slightly less and more volume with the shape and atoms relaxed, at 0 K", "program": "dft", "known_error": "In our tests of r²SCAN on nine mostly stiff crystals without moments, the gap's dE/d ln V was on average 1.0 eV from the measured one and its dE/dP 7 meV per GPa, though a soft crystal's error per GPa can be many times that."}, "notes": ["The remaining notes are on the crystal's structure and ground state.", "The gap in r²SCAN+rVV10 is typically 20 to 30% too narrow, by our tests."], "caution": "Some of these results are doubtful; see the notes after them.", "values": {"gap_slope_with_pressure_meV_per_GPa": 32.8, "gap_slope_with_log_volume_eV": -0.79, "least_direct_gap_slope_with_log_volume_eV": -1.01, "hydrostatic_bulk_modulus_GPa": 24.0}, "structure": {"cell": {"a": 6.434, "b": 8.708, "c": 11.736, "alpha": 79.66, "beta": 74.67, "gamma": 69.25}, "sites": [["K", "2i", 0.072, 0.1402, 0.3371], ["K", "2i", 0.1253, 0.2172, 0.9296], ["Sc", "2i", 0.3954, 0.5271, 0.3364], ["P", "2i", 0.307, 0.273, 0.5831], ["P", "2i", 0.4843, 0.6059, 0.9272], ["S", "2i", 0.0232, 0.2039, 0.6436], ["S", "2i", 0.2086, 0.4618, 0.1885], ["S", "2i", 0.2253, 0.5258, 0.5676], ["S", "2i", 0.2549, 0.5871, 0.8443], ["S", "2i", 0.3994, 0.8166, 0.9985], ["S", "2i", 0.4764, 0.2113, 0.4161], ["S", "2i", 0.4843, 0.8069, 0.2987]], "relaxed_in": "r²SCAN+rVV10", "starting_structure": "a guess, made by putting other elements into another crystal's structure, and relaxing or resizing it with learned potentials"}, "ground_state": {"method": "r²SCAN+rVV10", "program": "dft", "energy_above_hull_meV_per_atom": 0, "band_gap_eV": 2.43, "magnetic_order": "none"}, "notes_on_the_results": {"notes": ["With 2% less and more volume (steps of 0.02 in ln V), and the shape and atoms relaxed, the pressure changes by +0.51 and −0.45 GPa, which is a bulk modulus of 24.0 GPa. Each 1% of volume changes a by 0.25%, b by 0.36% and c by 0.30%, and the angles too.", "The r²SCAN+rVV10 gap changes by +17 meV when squeezed and by −15 meV when stretched, so dE/d ln V is −0.79 eV and dE/dP is 32.8 meV per GPa.", "The least direct gap changes by +21 meV when squeezed and by −19 meV when stretched, so its dE/d ln V is −1.01 eV and its dE/dP is 42.0 meV per GPa.", "A slope of under 1 eV in the volume is within the method's error, so even its sign is unsure.", "The remaining notes are on the crystal's structure and ground state.", "The crystal's relaxation moved far from the starting structure.", "The crystal's relaxation began in space group P1 with 24 atoms in the primitive cell, and ended within 0.03 Å of the higher symmetry of space group P-1."]}, "run_times": {"this_property": ["r²SCAN+rVV10 relaxation in a fixed cell, 11 runs (24 atoms, 80 k-points): from 25 s (1 step) to 2.0 min (6 steps) on 16 vCPUs, summing to 13 min.", "r²SCAN+rVV10 single point with band energies, 3 runs (24 atoms, 18 k-points): from 7 s (bands at 41 k-points) to 24 s (bands at 40 k-points) on 16 vCPUs, summing to 47 s.", "Together these used 3.7 vCPU-hours."]}}